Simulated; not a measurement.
{"step": "CH3C* + O* → CH2C* + OH*", "face": "Ru(10-11)", "about": "Part of a network of reactions for the thermal atomic layer deposition of Ru on itself. The slab was cut from the crystal at rev-vdW-DF2's lattice (a = 2.711, c = 4.276 Å), and is 6.5 Å thick, with its lowest 50% of atoms held. In rev-vdW-DF2 its surface energy is 10% above that of the lowest face that was tried, (0001). In rev-vdW-DF2's tests of this slab with Cl, CO and an adatom, a finer k-mesh than the energies' moved an energy of adsorption by up to 0.02 eV (1.0%), a wider cell (where the site was the same) by 0.008 eV (0.4%), and more held layers by 0.09 eV (4.8%), where the percentages are of those energies' mean size.", "method": "Plane-wave PAW DFT in our DFT code. rev-vdW-DF2 made the structures and vibrations, from starts that learned potentials proposed, and r²SCAN+rVV10, optB88-vdW and RPBE are single points on those structures. optB88-vdW is close kin to rev-vdW-DF2, so their agreement shows little, and RPBE has no dispersion, so it binds large fragments too weakly. A star marks what is adsorbed. Each fragment is alone in its cell on a clean face, where a film that grows is crowded and rough. Energies are electronic, with no zero-point energy unless they say so. The slab is Ru56, with its lowest 28 atoms held, in a cell of 0.93 nm² by 22.5 Å, with a dipole correction. Its k-mesh is 2×2 shifted for structures and 3×3 for energies, which are extrapolated from a Gaussian smearing of 0.2 eV. Each energy had a search for lower electronic states. rev-vdW-DF2's also tested for a magnet, and the other methods have spin only where it found one. Wavenumbers are with the slab held still, so by the reduced mass the stretch of a bond to one of its atoms is too low, by up to about half where that atom is much the lighter. Reactants and products are each at their lowest found, and apart, from runs that aren't among those timed here. Atoms count as bonded within 1.22 times the sum of their covalent radii plus 0.1 Å, and hollows of different stacking aren't told apart.", "search": "The learned potential PET-MAD began 18 scans and 40 guesses with the bonds half made, and refined the lowest, which it also tried at 24 other places. Another learned potential climbed from 32 copies of the lowest tops. DFT tried 4 of the lowest paths, and a lower one may exist. Moves between sites and conformers are taken to be faster than the step. One calculator jumped between all these structures, which is the likely cause of any warning on its trajectory's energy.", "known_errors": ["Against 15 barriers of small molecules on Ru, Rh, Ir and NiAl, derived from measurements (three are those of functionals that match molecular beams, one of them RPBE), the mean absolute error was 0.41 eV (46% of the mean size) in rev-vdW-DF2, 0.50 (55%) in r²SCAN+rVV10, 0.35 (39%) in optB88-vdW and 0.16 (18%) in RPBE. On average rev-vdW-DF2 put the 7 from the gas 0.56 eV (77%) too low, the 5 splittings on the surface 0.29 eV (31%) too low and the 3 recombinations 0.28 eV (22%) too high. In rev-vdW-DF2, 29 differences between them of over 0.2 eV (0.87 on average) were 58% off, and 86% had the right sign. So rev-vdW-DF2 missed our pass mark (0.2 eV and 25%, with differences under 50% off and 85% right in sign). RPBE met it. Trends between faces are barely tested. No measured case had a halogen, a precursor or a large ligand, or was on Mo or a silicide.", "A random 162 steps were searched again on PET-MAD alone, about three times as hard and from another seed. In rev-vdW-DF2 its top was over 0.1 eV lower (about 14% of a typical barrier) in 24, and that much higher in 11. Only 10 of the lower ones were converged saddles that lead to the products, and those were at most 0.5 eV lower.", "As a test of the program alone, VASP made r²SCAN+rVV10 single points on the same structures for 1099 steps of smaller fragments without spin. Its barriers differed from our DFT code's by a mean 0.004 eV (0.6% of their mean size), and by at most 0.03."], "outcome": "The top is a saddle that was converged on DFT's forces, with a negative curvature along its mode. DFT relaxations from its two sides gave the structures before and after it. Those could stop at 0.05 eV/Å, so either may be a shelf and no true minimum.", "top_above_the_reactants_eV": {"rev-vdW-DF2": 1.48, "r²SCAN+rVV10": 1.55, "optB88-vdW": 1.51, "RPBE": 1.61, "range": "0.13 eV, 8% of their mean size (0.07 eV without RPBE)"}, "reaction_energy_eV": {"rev-vdW-DF2": 0.64, "r²SCAN+rVV10": 0.58, "optB88-vdW": 0.68, "RPBE": 0.81, "range": "0.23 eV, 34% of their mean size (0.10 eV without RPBE)", "signs": "agree"}, "rates": {"about": "By transition-state theory, at kT/h over the highest in free energy of the top and the two sides, with no tunnelling, diffusion or count of equivalent paths. Where two fragments meet, a constant is per site, and is to be multiplied by both coverages. The adsorbate's atoms vibrate harmonically on a rigid slab, with imaginary modes and those under 50 cm⁻¹ raised to that, which understates the entropy of what is loosely bound.", "°C": [200, 300, 400], "forward": {"rev-vdW-DF2_zero_point_change_to_the_top_eV": -0.16, "rev-vdW-DF2_prefactor_over_the_top_at_300_°C_per_s": "2.5e+12", "log10_rate_constant_per_s": {"rev-vdW-DF2": [-1.7, 0.8, 2.6], "r²SCAN+rVV10": [-2.4, 0.2, 2.1], "optB88-vdW": [-2.0, 0.5, 2.4], "RPBE": [-3.0, -0.3, 1.6], "range": [1.3, 1.1, 1.0], "range_without_RPBE": [0.7, 0.6, 0.5]}}, "backward": {"rev-vdW-DF2_zero_point_change_to_the_top_eV": -0.13, "rev-vdW-DF2_prefactor_over_the_top_at_300_°C_per_s": "5.6e+12", "log10_rate_constant_per_s": {"rev-vdW-DF2": [5.2, 6.5, 7.5], "r²SCAN+rVV10": [3.8, 5.4, 6.5], "optB88-vdW": [5.3, 6.6, 7.5], "RPBE": [5.6, 6.9, 7.8], "range": [1.8, 1.5, 1.3], "range_without_RPBE": [1.5, 1.2, 1.0]}}}, "in_rev-vdW-DF2": {"apart": {"CH3C*": "C to 4 Ru", "O*": "O to 3 Ru", "CH2C*": "C to 4 Ru; C to 1 Ru", "OH*": "O to 3 Ru"}, "along_the_path": {"before": {"eV_against_the_top_on_the_structures_mesh": -1.45, "parting_C2–H3_Å": 1.1, "forming_H3–O6_Å": 2.48, "bonded": "C to 4 Ru; O to 3 Ru"}, "top": {"eV_against_the_top_on_the_structures_mesh": 0.0, "parting_C2–H3_Å": 1.58, "forming_H3–O6_Å": 1.14, "bonded": "C to 4 Ru; O to 3 Ru"}, "after": {"eV_against_the_top_on_the_structures_mesh": -0.67, "parting_C2–H3_Å": 3.08, "forming_H3–O6_Å": 0.97, "bonded": "C to 4 Ru; C to 1 Ru; O to 3 Ru"}}, "at_the_top": {"bonds_to_the_slab_Å": {"C1–Ru(s)": [2.14, 2.14, 2.19, 2.21], "O6–Ru(s)": [2.07, 2.09, 2.27]}, "own_bonds_Å": {"C1–C2": 1.43, "C2–H4": 1.1, "C2–H5": 1.1, "H3–O6": 1.14}, "bader_charge_e": -1.17, "bader_charges_e": {"C1": -0.56, "C2": -0.18, "H3": 0.46, "H4": 0.04, "H5": 0.04, "O6": -0.97}, "work_function_eV": {"clean": 5.2, "with_it": 4.98}, "d_band_centre_of_the_bonded_atoms_when_clean_eV": -1.38, "largest_move_of_a_slab_atom_Å": 0.05, "wavenumbers_cm-1": "1152i 136 199 266 313 366 393 406 486 543 875 958 1086 1145 1336 1387 2952 3041", "structure_Å": "C1 0.00 0.00 0.93; C2 0.29 0.11 2.33; H3 1.73 0.71 2.08; H4 0.34 -0.80 2.93; H5 -0.08 1.00 2.87; O6 2.51 1.19 1.41; Ru(s) 1.24 -1.35 -0.26; Ru(s) 1.28 1.34 -0.28; Ru(s) -1.39 1.36 0.02; Ru(s) -1.38 -1.37 0.05; Ru(s) 3.52 0.00 0.04; Ru(s) 3.48 2.72 0.04"}}, "run_times": ["a search for a fragment's poses with the learned potential PET-MAD (61 atoms): 200 s on 16 vCPUs (Intel Xeon).", "a search for a step's saddles with the learned potential PET-MAD (62 atoms): 459 s on 16 vCPUs (Intel Xeon).", "rev-vdW-DF2 search for a saddle and its ends in our DFT code, with the learned potential PET-MAD choosing the steps, 2 runs (62 atoms): 445 to 951 s each on 16 vCPUs (Intel Xeon).", "rev-vdW-DF2 relaxation of a slab in our DFT code (56 atoms): 27 s on 16 vCPUs (AMD EPYC).", "rev-vdW-DF2 single point on a slab in our DFT code, with a search for lower electronic states, 3 runs (56 to 62 atoms): 19 to 472 s each on 16 vCPUs (AMD EPYC, Intel Xeon).", "r²SCAN+rVV10 single point on a slab in our DFT code, with a search for lower electronic states, 2 runs (56 to 62 atoms): 119 to 134 s each on 16 vCPUs (AMD EPYC).", "optB88-vdW single point on a slab in our DFT code, with a search for lower electronic states, 2 runs (56 to 62 atoms): 39 to 45 s each on 16 vCPUs (AMD EPYC).", "RPBE single point on a slab in our DFT code, with a search for lower electronic states, 2 runs (56 to 62 atoms): 58 to 65 s each on 16 vCPUs (Intel Xeon).", "searches for saddles and their ends with a learned potential, and not DFT (62 atoms): 14 s on one shared H100.", "rev-vdW-DF2 force constants of an adsorbate by finite differences in our DFT code (62 atoms): 1,301 s on 16 vCPUs (Intel Xeon)."]}